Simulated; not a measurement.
{"formula": "Rb4PbO3", "space_group": "Pbca", "property": "orbital make-up of the electronic states", "method": {"name": "r²SCAN, with Löwdin's projections of the states", "program": "our DFT code", "known_error": "In our tests on 61 crystals, our DFT code and VASP agreed within 0.05 eV on a centre and 1 point on a share nine times in ten, but another choice of orbitals often changes a share by 10 to 60% of itself, and typically moves a centre by 0.1 eV, or by 0.3 for an early metal's d and 0.7 for a metal's p."}, "notes": ["Our DFT code projects the states on free atoms' orbitals, made orthogonal by Löwdin's method, and our own script averages over energy, so counts and shares are approximate.", "A shell's centre is the mean energy of the middle 80% of its filled states, over all its element's atoms, and its marks are the means around their 10% and 90% points. Its count includes its share of the bonds, so a formally empty shell has one too.", "What a shell has below the lowest energy that is counted, as in the 2s bands of N, O and F, is left out, so its count can be short.", "Energies are from the valence-band top, and states are counted down to −12 eV, or −17 for Rb 4p and Pb 6s. A shell may have gaps between its marks, so its centre is a mean and needn't be a level. Weight in a distant band can pull a mark far out, and the centre too.", "The shares of the highest filled and the lowest empty state are means over any states that are degenerate with them. Those within 0.3 eV can differ, since a flatter band nearby can outweigh that state.", "These states are calculated without spin–orbit coupling, which would split Pb 6p and Rb 4p.", "The remaining notes are on the crystal's structure and ground state.", "The gap in r²SCAN is typically 20 to 30% too narrow, by our tests."], "caution": "Some of these results are doubtful; see the notes after them.", "values": {"filled_shells": {"Rb 4p": {"electrons_per_atom": 5.9, "centre_eV": -10.98, "lower_mark_eV": -11.6, "upper_mark_eV": -10.4}, "Pb 6s": {"electrons_per_atom": 1.5, "centre_eV": -6.53, "lower_mark_eV": -6.7, "upper_mark_eV": -2.6}, "Pb 6p": {"electrons_per_atom": 1.5, "centre_eV": -1.86, "lower_mark_eV": -3.5, "upper_mark_eV": -0.4}, "O 2p": {"electrons_per_atom": 5.2, "centre_eV": -1.21, "lower_mark_eV": -2.7, "upper_mark_eV": -0.5}}, "shares_within_0.3_eV_of_the_valence_band_top_percent": {"O 2p": 70, "Pb 6p": 12, "Pb 6s": 8, "the rest": 10}, "shares_within_0.3_eV_of_the_conduction_band_bottom_percent": {"Pb 6p": 21, "O 2p": 14, "Pb 6s": 3, "the rest": 62}, "shares_of_the_highest_filled_state_percent": {"O 2p": 70, "Pb 6p": 12, "Pb 6s": 10, "the rest": 7}, "shares_of_the_lowest_empty_state_percent": {"Pb 6p": 25, "O 2p": 11, "the rest": 63}}, "structure": {"cell": {"a": 6.802, "b": 11.917, "c": 19.752}, "sites": [["Rb", "8c", 0.0449, 0.1184, 0.2017], ["Rb", "8c", 0.1269, 0.6718, 0.653], ["Rb", "8c", 0.2292, 0.1895, 0.4438], ["Rb", "8c", 0.2483, 0.0569, 0.0353], ["Pb", "8c", 0.1113, 0.5645, 0.8476], ["O", "8c", 0.0373, 0.5987, 0.1574], ["O", "8c", 0.043, 0.1451, 0.5683], ["O", "8c", 0.1225, 0.0152, 0.9005]], "relaxed_in": "r²SCAN", "starting_structure": "a measured one from the Crystallography Open Database"}, "ground_state": {"method": "r²SCAN", "program": "our DFT code", "energy_above_hull_meV_per_atom": 0, "magnetic_order": "none"}, "notes_on_the_results": {"notes": ["The highest energy at which Rb 4p holds most of the states is −10.25 eV, and the next band begins 3.45 eV above that.", "The rest of the states lies in shells that aren't named, such as most elements' outer s, or in no orbital, as between the atoms. At the conduction-band bottom it is so large that the named shells are a poor description. Most metals' empty p shells aren't projected on, so their neighbours' counts and shares take in part of that weight."]}, "run_times": {"this_property": ["Our DFT code, r²SCAN single point with density of states (64 atoms, 36 k-points, 120-point k-mesh for the density of states): 9.7 min on 16 vCPUs (Intel Xeon)."]}}